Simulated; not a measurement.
{"formula": "Ca2Al2O5", "space_group": "Fmmm", "property": "point defect", "of": {"defect": "Li on Ca's site"}, "method": {"name": "DD-RSH-CAM supercell at one k-point, with the atoms held where r²SCAN left them after a search in PBEsol, and corrected for its size", "program": "VASP 6.6.1, with our DFT code for the band gap and the permittivities, and pydefect 0.10.1 for the correction", "known_error": "Four deep acceptors' levels were 0.4 to 1.2 eV deeper than measured."}, "notes": ["Charges from +1 to −1 were calculated, in a supercell of 90 atoms whose images lie 11.0 Å apart. There, at one mean-value k-point, away from Γ, VASP relaxed ten defect structures with PBEsol, and then, with r²SCAN, the best at each charge that the defect held. A relaxation stops, often at its first step in the second functional, once it is predicted to gain under 4 meV more in the first or 8 meV in the second, and that gain is counted. One that runs out of steps may have up to 50 meV left. The size correction (after Kumagai and Oba) uses a static permittivity of 9.8 to 11.7 by axis.", "Only the nearest neighbours are listed, so longer bonds may be left out.", "In our tests on nine oxides of Zn, Cd or main-group metals, DD-RSH-CAM's gap was always wider than the measured one, by 0.7 eV on average. So this gap may be too wide, and levels may lie nearer one edge or both than is given.", "The remaining notes are on the crystal's structure and ground state.", "The crystal lies 28 meV per atom above another structure of this formula, a measured one (COD 9002389) in space group Ima2.", "The gap in r²SCAN is typically 20 to 30% too narrow, by our tests."], "caution": "Some of these results are doubtful; see the notes after them.", "values": {"host_band_gap_eV": 6.96, "stable_charges": [0, -1], "further_charges_may_be_stable": true, "transition_levels": [{"charges": "0/-1", "above_valence_band_eV": 1.74, "below_conduction_band_eV": 5.22}]}, "structure": {"cell": {"a": 7.439, "b": 7.616, "c": 14.447}, "sites": [["Ca", "16m", 0, 0.227, 0.1437], ["Al", "8d", 0.25, 0, 0.25], ["Al", "8g", 0.3232, 0, 0], ["O", "8f", 0.25, 0.25, 0.25], ["O", "8h", 0, 0.3356, 0], ["O", "8i", 0, 0, 0.2619], ["O", "16n", 0.2185, 0, 0.1082]], "relaxed_in": "r²SCAN", "starting_structure": "a calculated one from the Alexandria database"}, "ground_state": {"method": "r²SCAN", "program": "our DFT code", "energy_above_hull_meV_per_atom": 28, "magnetic_order": "none"}, "notes_on_the_results": {"notes": ["VASP then ran DD-RSH-CAM on three of the defect's structures and on the perfect cell, with the atoms held. Those are the states that were stable in r²SCAN or might become so, and the hybrid hasn't tested any other charge. The valence-band top is the perfect cell's highest level, moved by r²SCAN's step from its k-point to the true top, and the gap of 7.0 eV is DD-RSH-CAM's by our DFT code. DD-RSH-CAM's share of exact exchange falls from 100% at short range to 31% at long range, which is the inverse of the crystal's electronic permittivity, and is half way between at 0.3 Å.", "As the Fermi level rises through the gap, the defect's charge goes from 0 to −1. (0/−1) lies 1.74 eV above the valence-band top and 5.22 eV below the conduction-band bottom. No positive state was found to be stable in the gap (but no starting structure put a second hole into the first one's distortion).", "Counting from the valence-band top, the study from r²SCAN's energies, in HSE06's gap of 5.2 eV, has (0/−1) at 1.06 eV. That puts (0/−1) 4.10 eV below HSE06's conduction-band bottom. That study's energy at a charge of 0 isn't plain r²SCAN's, whose self-interaction tends to spread a carrier. The trapped hole's energy is taken from its orbital, as calculated in the same structure without that carrier.", "At a charge of −1, it has 4 O at 1.99 to 2.40 Å, where Ca had 7 O at 2.23 to 2.49 Å (of which 3 O are now 2.71 to 3.11 Å away), and lies 0.6 Å off the site. At a charge of 0, with one unpaired electron and 75% of the atoms' spin on one O, it has 4 O at 1.97 to 2.41 Å, where Ca had 7 O at 2.23 to 2.49 Å (of which 3 O are now 2.75 to 3.14 Å away), and lies 0.7 Å off the site.", "At a charge of 0, DD-RSH-CAM leaves a force of 1.0 eV/Å, net of any in the perfect cell, on an atom, so that state might gain up to some tenths of an eV by relaxing. With self-interaction taken out, the study in r²SCAN traps a hole 1.06 eV from the valence-band top, at a charge of 0. Methods can differ by half an eV or more on such a carrier, even on one structure."]}, "run_times": {"this_property": ["Our DFT code, r²SCAN DFPT permittivity and Born charges with their ground state (18 atoms, 45 k-points, further k-points of its own for the field's response): 13 s on 16 vCPUs (AMD EPYC).", "Our DFT code, RPA@r²SCAN dielectric matrix at one q-point with its ground state (18 atoms, 3 k-points, 854 empty bands, 150 eV screening cutoff): 12 s on 16 vCPUs (Intel Xeon).", "Our DFT code, DD-RSH-CAM single point (18 atoms, 32 k-points): 27 s on 16 vCPUs (AMD EPYC).", "Our DFT code, r²SCAN single point (18 atoms, 45 k-points): 8 s on 4 vCPUs (AMD EPYC).", "Our DFT code, HSE06 single point (18 atoms, 32 k-points): 25 s on 16 vCPUs (AMD EPYC).", "Our DFT code, r²SCAN single point with band energies (18 atoms, 96 k-points, bands at 4 k-points): 15 s on 4 vCPUs (AMD EPYC).", "Our DFT code, r²SCAN DFPT Γ-point phonons, permittivity and Born charges with their ground state (18 atoms, 45 k-points, further k-points of its own for the field's response): 24 s on 16 vCPUs (AMD EPYC).", "pydefect, finite-size charge corrections, 20 runs: 2 to 4 s each on 4 vCPUs (AMD EPYC), summing to 48 s.", "Its runs, timed or not, include those on the perfect crystal, and the semilocal search for the defect's structures."]}}